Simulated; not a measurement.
{"series": "Zr_W in monolayer WS₂", "what_changes": "the biaxial strain", "about": "These values are gathered from the members' own records, and the series may have further members that aren't given here. A pair of members is compared in the methods that have both. The methods disagree on it if two put it in opposite orders, each by more than any stated margin, and it's otherwise too close to tell if one is within that margin. Signs are counted likewise. A percentage is null where the mean size is within the margin. Agreement between methods doesn't show that they're right.", "quantities": [{"quantity": "the neutral defect's formation energy, with every element from its own phase, in eV", "methods_and_checks": ["Plane-wave DFT, of single defects or pairs in free-standing monolayers, in cells of 72 to 252 sites at Γ, with no spin–orbit coupling. Each charge's lowest shape and spin was searched for, and charged cells are corrected to a lone defect. HSE06, r²SCAN+rVV10 and rev-vdW-DF2 are relaxed on their own lattices. The screened hybrid, whose exact exchange follows the sheet's screening, is a single point on HSE06's structure. X_Y is X on a site of Y, v a vacancy, ad an adatom and i an interstitial. The levels missed their lab check, by about 15% of the gap against 12 that were measured on substrates, and ordered those no better than chance. HSE06's type of doping was right in 24 of 26 cases. No formation energy was checked against a measurement."], "members": [{"member": "-2%", "HSE06": 0.21, "r²SCAN+rVV10": -0.04, "rev-vdW-DF2": 0.12}, {"member": "0%", "HSE06": -0.39, "r²SCAN+rVV10": -0.64, "rev-vdW-DF2": -0.43}, {"member": "+2%", "HSE06": -1.09, "r²SCAN+rVV10": -1.38, "rev-vdW-DF2": -1.11}, {"member": "+4%", "HSE06": -1.8, "r²SCAN+rVV10": -2.08, "rev-vdW-DF2": -1.76}], "agreement": {"margin": 0.1, "all methods": {"on_each_member's_sign": {"agree": 3, "disagree": 0, "too_close_to_tell": 1}, "on_each_pair's_order": {"agree": 6, "disagree": 0}}, "r²SCAN+rVV10 against HSE06": {"on_each_member's_sign": {"agree": 3, "disagree": 0, "too_close_to_tell": 1}, "on_each_pair's_order": {"agree": 6, "disagree": 0}, "mean_difference": -0.267, "mean_absolute_difference_as_percent_of_the_mean_size": 30.7, "mean_absolute_difference_in_changes_between_members_as_percent_of_their_mean_size": 2.2}, "rev-vdW-DF2 against HSE06": {"on_each_member's_sign": {"agree": 4, "disagree": 0}, "on_each_pair's_order": {"agree": 6, "disagree": 0}, "mean_difference": -0.0275, "mean_absolute_difference_as_percent_of_the_mean_size": 5.4, "mean_absolute_difference_in_changes_between_members_as_percent_of_their_mean_size": 6.1}}}, {"quantity": "the (+1/0) level, in eV above the middle of each method's own gap", "methods_and_checks": ["Plane-wave DFT, of single defects or pairs in free-standing monolayers, in cells of 72 to 252 sites at Γ, with no spin–orbit coupling. Each charge's lowest shape and spin was searched for, and charged cells are corrected to a lone defect. HSE06, r²SCAN+rVV10 and rev-vdW-DF2 are relaxed on their own lattices. The screened hybrid, whose exact exchange follows the sheet's screening, is a single point on HSE06's structure. X_Y is X on a site of Y, v a vacancy, ad an adatom and i an interstitial. The levels missed their lab check, by about 15% of the gap against 12 that were measured on substrates, and ordered those no better than chance. HSE06's type of doping was right in 24 of 26 cases. No formation energy was checked against a measurement."], "members": [{"member": "-2%", "note": "HSE06's gap is 2.55 eV. The defect overlaps its images, so this value depends on the cell's size. In r²SCAN+rVV10 it moves by -0.14 eV from Γ to the zone's boundary.", "HSE06": -1.39, "screened hybrid": -1.35, "r²SCAN+rVV10": -1.25, "rev-vdW-DF2": -1.18}, {"member": "0%", "note": "HSE06's gap is 2.36 eV. The defect overlaps its images, so this value depends on the cell's size. In r²SCAN+rVV10 it moves by -0.17 eV from Γ to the zone's boundary.", "HSE06": -1.29, "screened hybrid": -1.25, "r²SCAN+rVV10": -1.18}, {"member": "+2%", "note": "HSE06's gap is 1.87 eV.", "HSE06": -1.22, "screened hybrid": -1.2}, {"member": "+4%", "note": "No such level was found in or near the gap."}], "agreement": {"margin": 0.1, "all methods": {"on_each_member's_sign": {"agree": 3, "disagree": 0}, "on_each_pair's_order": {"agree": 1, "disagree": 0, "too_close_to_tell": 2}}, "screened hybrid against HSE06": {"on_each_member's_sign": {"agree": 3, "disagree": 0}, "on_each_pair's_order": {"agree": 1, "disagree": 0, "too_close_to_tell": 2}, "mean_difference": 0.0333, "mean_absolute_difference_as_percent_of_the_mean_size": 2.6, "mean_absolute_difference_in_changes_between_members_as_percent_of_their_mean_size": 11.8}, "r²SCAN+rVV10 against HSE06": {"on_each_member's_sign": {"agree": 2, "disagree": 0}, "on_each_pair's_order": {"agree": 0, "disagree": 0, "too_close_to_tell": 1}, "mean_difference": 0.125, "mean_absolute_difference_as_percent_of_the_mean_size": 9.3, "mean_absolute_difference_in_changes_between_members_as_percent_of_their_mean_size": null}}}, {"quantity": "the (0/-1) level, in eV above the middle of each method's own gap", "methods_and_checks": ["Plane-wave DFT, of single defects or pairs in free-standing monolayers, in cells of 72 to 252 sites at Γ, with no spin–orbit coupling. Each charge's lowest shape and spin was searched for, and charged cells are corrected to a lone defect. HSE06, r²SCAN+rVV10 and rev-vdW-DF2 are relaxed on their own lattices. The screened hybrid, whose exact exchange follows the sheet's screening, is a single point on HSE06's structure. X_Y is X on a site of Y, v a vacancy, ad an adatom and i an interstitial. The levels missed their lab check, by about 15% of the gap against 12 that were measured on substrates, and ordered those no better than chance. HSE06's type of doping was right in 24 of 26 cases. No formation energy was checked against a measurement."], "members": [{"member": "-2%", "note": "HSE06's gap is 2.55 eV.", "HSE06": -0.49, "screened hybrid": -0.46, "r²SCAN+rVV10": -0.39, "rev-vdW-DF2": -0.34}, {"member": "0%", "note": "HSE06's gap is 2.36 eV.", "HSE06": -0.36, "screened hybrid": -0.33, "r²SCAN+rVV10": -0.3, "rev-vdW-DF2": -0.31}, {"member": "+2%", "note": "HSE06's gap is 1.87 eV.", "HSE06": -0.18, "screened hybrid": -0.15, "r²SCAN+rVV10": -0.1, "rev-vdW-DF2": -0.08}, {"member": "+4%", "note": "HSE06's gap is 1.38 eV.", "HSE06": -0.01, "screened hybrid": 0.01, "r²SCAN+rVV10": 0.06, "rev-vdW-DF2": 0.08}], "agreement": {"margin": 0.1, "all methods": {"on_each_member's_sign": {"agree": 2, "disagree": 0, "too_close_to_tell": 2}, "on_each_pair's_order": {"agree": 5, "disagree": 0, "too_close_to_tell": 1}}, "screened hybrid against HSE06": {"on_each_member's_sign": {"agree": 3, "disagree": 0, "too_close_to_tell": 1}, "on_each_pair's_order": {"agree": 6, "disagree": 0}, "mean_difference": 0.0275, "mean_absolute_difference_as_percent_of_the_mean_size": 10.6, "mean_absolute_difference_in_changes_between_members_as_percent_of_their_mean_size": 1.9}, "r²SCAN+rVV10 against HSE06": {"on_each_member's_sign": {"agree": 2, "disagree": 0, "too_close_to_tell": 2}, "on_each_pair's_order": {"agree": 5, "disagree": 0, "too_close_to_tell": 1}, "mean_difference": 0.0775, "mean_absolute_difference_as_percent_of_the_mean_size": 29.8, "mean_absolute_difference_in_changes_between_members_as_percent_of_their_mean_size": 8.0}, "rev-vdW-DF2 against HSE06": {"on_each_member's_sign": {"agree": 2, "disagree": 0, "too_close_to_tell": 2}, "on_each_pair's_order": {"agree": 5, "disagree": 0, "too_close_to_tell": 1}, "mean_difference": 0.0975, "mean_absolute_difference_as_percent_of_the_mean_size": 37.5, "mean_absolute_difference_in_changes_between_members_as_percent_of_their_mean_size": 19.1}}}]}